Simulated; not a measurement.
{"formula": "Sn5SeS4", "space_group": "C2/m", "property": "phonon spectrum", "method": {"name": "harmonic phonons by finite displacements in r²SCAN+rVV10", "program": "Our DFT code for the forces and phonopy 4.13 for the interpolation, with our own scripts for the force constants and sums", "known_error": "In our tests of r²SCAN, 11 of 136 crystals with a measured structure had an imaginary mode, and in 7 crystals whose lowest mode was at 20i to 73i cm⁻¹, VASP's lay within 9 cm⁻¹ of it."}, "notes": ["The force constants are from frozen waves at 6 distinct wavevectors, on a superlattice that is at least 8 Å across.", "The electrons are smeared by 0.15 eV, which weakens any anomaly that comes from the Fermi surface.", "The zone's boundary is listed only where a wave doubles the cell.", "The dispersion's lines are in the reciprocal axes of the conventional cell, and run from Γ up to the wave that doubles the primitive cell. A point with * is interpolated, which is least sure for the lowest branches, and can make a real mode imaginary. On a superlattice under 10 Å across, a low mode with * can be off by half or more, as one was in our test of HfVGe.", "A negative frequency is an imaginary one.", "Wavevectors q are in the reciprocal axes of the conventional cell.", "The values leave out spin–orbit coupling.", "The remaining notes are on the crystal's structure and ground state.", "The ground state's two gaps alone don't show whether spin–orbit coupling has inverted the bands."], "caution": "Some of these results are doubtful; see the notes after them.", "structure": {"cell": {"a": 13.652, "b": 4.116, "c": 10.084, "beta": 119.44}, "sites": [["Sn", "2a", 0, 0, 0], ["Sn", "4i", 0.2024, 0, 0.8048], ["Sn", "4i", 0.3973, 0, 0.6065], ["Se", "2c", 0, 0, 0.5], ["S", "4i", 0.2015, 0, 0.2948], ["S", "4i", 0.4044, 0, 0.1044]], "relaxed_in": "r²SCAN+rVV10", "starting_structure": "a calculated one from the Alexandria database"}, "values": {"has_imaginary_modes": null, "highest_frequency_cm-1": 236, "optical_frequencies_at_gamma_cm-1": null, "frequencies_at_zone_boundary_cm-1": null, "dispersion_cm-1": null, "density_of_states": null, "mean_frequency_cm-1": null, "zero_point_energy_meV_per_atom": null, "vibrational_entropy_J_per_K_mol_atoms": null, "isochoric_heat_capacity_J_per_K_mol_atoms": null}, "ground_state": {"method": "r²SCAN+rVV10", "program": "our DFT code", "energy_above_hull_meV_per_atom": 84, "magnetic_order": "none"}, "notes_on_the_results": {"notes": ["The imaginary modes weren't calculated again with more k-points, although too few can make one where the bands are steep.", "It isn't settled whether any mode is imaginary. The lowest calculated mode is 83i cm⁻¹ at the zone-boundary point q = (1, 0, 0). It has 62% of its kinetic energy on S and 32% on Sn. S moves furthest.", "This metal's bands cross so steeply that the k-mesh of its ground state shows a gap. In our test on such a metal, KMo₃Se₃, a strongly imaginary mode vanished with three times the k-points along its chains, so only the highest frequency counts as a value.", "The sums over the modes don't count as values, since they need every mode to be real, which is in doubt. With every imaginary mode, which is 3.3% of all, taken as a real one of the same size, the sums over the zone give a mean frequency of 106 cm⁻¹, a zero-point energy of 19.7 meV per atom, and at 298 K an entropy of 45.7 and a heat capacity of 24.3 J/(K·mol of atoms).", "It's calculated as a metal, without LO–TO splitting, so if the real crystal has a gap, the top of each band of modes may be too low.", "The remaining notes are on the crystal's structure and ground state.", "The ground state's bands, in r²SCAN+rVV10, touch or overlap only slightly, and that functional can close a real gap."]}, "run_times": {"this_property": ["Our DFT code, r²SCAN+rVV10 single point, 91 runs: from 11 s (10 atoms, 288 k-points) to 53 s (20 atoms, 144 k-points) on 16 vCPUs (AMD EPYC), summing to 52 min.", "phonopy, phonon spectrum and thermal properties from given force constants (10 atoms): 1 s on 4 vCPUs (Intel Xeon).", "phonopy, phonon density of states from given force constants (10 atoms): 1 s on 4 vCPUs (Intel Xeon).", "phonopy, phonon dispersion from given force constants (10 atoms): 1 s on 4 vCPUs (Intel Xeon).", "Together these used 14 vCPU-hours."]}}